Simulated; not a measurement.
{"formula": "LaSe", "space_group": "Fm-3m", "property": "surface energy and work function", "of": {"face": "(1 1 0)", "termination": "LaSe, with LaSe at 2.15 Å beneath it as cut"}, "method": {"name": "r²SCAN+rVV10 on a slab", "program": "dft", "known_error": "In our r²SCAN tests, work functions were 0.2 eV too low on average and up to 0.7 (37 faces of 16 crystals), and five elements' mean surface energies within 21% of measurement; compounds' are untested."}, "notes": ["The surface stress is rough: in our test on one face of a metal, it went from 0.8 to 1.9 N/m with the mesh and the thickness.", "The cut breaks 15.3 La–Se (3.04 Å) bonds per nm², for the two new faces together.", "The slab is bare and stoichiometric. A learned potential (PET-OMat) chose its cut and starting positions, from which r²SCAN+rVV10 relaxed it. A reconstruction may have been missed, and no other thickness was tried."], "values": {"surface_energy_J_per_m2": 1.13, "work_function_eV": 2.35, "tensile_surface_stress_averaged_over_directions_N_per_m": 0.9, "outer_atoms_move_out_from_slab_middle_A": {"La": -0.21, "Se": 0.07}}, "structure": {"cell": {"a": 6.08}, "sites": [["La", "4a", 0, 0, 0], ["Se", "4b", 0.5, 0.5, 0.5]], "relaxed_in": "r²SCAN+rVV10", "starting_structure": "a measured one from the Crystallography Open Database", "slab": {"atoms": 14, "thickness_A": 15.0, "surface_cell": {"a": 4.3, "b": 6.08, "gamma": 90.0}}}, "ground_state": {"method": "r²SCAN+rVV10", "program": "dft", "energy_above_hull_meV_per_atom": 0, "magnetic_order": "none"}, "notes_on_the_results": {"notes": ["Another cut of this face gives 1.04 J/m²."]}, "run_times": {"this_property": ["The learned potential PET-OMat, first guess at the structure, which DFT may not use (2 atoms): 10 s on 4 vCPUs (AMD EPYC).", "The learned potential PET-OMat, screening and relaxations of candidate slabs, 3 runs (at most 112 atoms): from 25 s (1 face) to 54 s (8 faces) on 16 vCPUs (AMD EPYC), summing to 1.8 min.", "r²SCAN+rVV10 relaxation in a fixed cell, 5 runs (cell with vacuum): from 12 s (10 atoms, 81 k-points, 4 steps) to 48 s (28 atoms, 30 k-points, 5 steps) on 16 vCPUs (AMD EPYC), summing to 2.0 min.", "r²SCAN+rVV10 single point, 7 runs: from 16 s (2 atoms, 3,211 k-points) to 65 s (4 atoms, 1,976 k-points) on 4 vCPUs (AMD EPYC), summing to 4.2 min.", "r²SCAN+rVV10 single point, 3 runs (cell with vacuum): from 18 s (14 atoms, 117 k-points) to 43 s (28 atoms, 63 k-points) on 16 vCPUs (AMD EPYC), summing to 89 s.", "Together these used 1.7 vCPU-hours.", "These runs were for 5 cuts of its faces together."]}}